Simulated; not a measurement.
{"formula": "Ti2VAlC", "space_group": "P4/mmm", "property": "optical response and colour of a metal", "method": {"name": "r²SCAN", "program": "dft", "known_error": "In our tests on 21 metals, its reflectance near 633 nm missed the measured one by 4 percentage points in the median, but by 19 to 28 in copper, TiN and AuAl₂, and in an earlier test by 38 in VN."}, "notes": ["The spectrum is that of independent particles, without local fields or spin–orbit coupling. The free electrons' damping isn't calculated, but taken as 0.1 eV. The transitions between bands are smeared by 0.1 eV, and their lifetimes, which would smooth peaks and dips, are left out.", "A reflectance is a flat surface's at normal incidence, and the colour is that of its mirror reflection in daylight. They and ε are means over polarisations. The film is free-standing and has that mean ε, and the sunlight is AM1.5G. The sphere is far smaller than the wavelength, and a value for a range is a mean over photon energy.", "These are the figures of the magnetic order that is given, and can change much with that order. The plasma energy and colour can be far off if the moments are false.", "The remaining notes are on the crystal's structure and ground state.", "r²SCAN can give a metal moments that are too large, or that the real one lacks, and can choose the wrong order."], "caution": "Some of these results are doubtful; see the notes after them.", "structure": {"cell": {"a": 4.186, "c": 3.972}, "sites": [["Ti", "2e", 0, 0.5, 0.5], ["V", "1a", 0, 0, 0], ["Al", "1c", 0.5, 0.5, 0], ["C", "1b", 0, 0, 0.5]], "relaxed_in": "r²SCAN", "starting_structure": "a calculated one from the Alexandria database"}, "values": {"unscreened_plasma_energy_of_free_electrons_eV": null, "polarisation_of_plasmon_and_onset": "none, as they are those of the mean ε", "lowest_plasmon_eV": null, "interband_onset_eV": null, "reflectance_percent": {"450 nm": 54, "550 nm": 54, "633 nm": 50, "650 nm": 51}, "permittivity_at_633_nm": {"ε1": 10, "ε2": 21}, "interband_ε2": {"0.5 eV": 45, "0.75 eV": 29, "1 eV": 28, "1.25 eV": 24, "1.5 eV": 21, "2 eV": 21, "3 eV": 15, "5 eV": 10}, "colour_CIELAB": {"L*": 78, "a*": -3, "b*": -1, "C*": 4}, "sunlight_absorbed_by_an_opaque_piece_percent": 48, "daylight_through_a_10_nm_film_percent": 18, "width_of_hyperbolic_range_eV": 0.0, "absorption_of_a_small_sphere_in_water_um2_per_um3": {"400 to 700 nm": 12, "700 to 1350 nm": 4.2}, "mean_interband_ε2_from_800_to_2500_nm": 28}, "ground_state": {"method": "r²SCAN", "program": "dft", "energy_above_hull_meV_per_atom": 60, "magnetic_order": "antiferromagnetic"}, "notes_on_the_results": {"notes": ["In this method it is a semimetal, whose few free carriers depend on how the Fermi level is smeared. Their plasma energy comes out about 1.3 eV (1.1 across c and 1.7 along c), which is too rough to count as a value, and the plasmon gets none either.", "Up to 8 eV, the mean ε₂ of the transitions between bands has local peaks of 26 at 2.3 eV and 12 at 6.0 eV. It is already over 1 at 0.3 eV, the lowest energy that is looked at, so no onset is given.", "At 633 nm, depending on the polarisation, it reflects 51% across c and 48% along c, a contrast of 2 points by the unrounded values.", "Between 0.5 and 5 eV, a small sphere of it in water absorbs with its most prominent peak at 4.09 eV, where its cross-section for each volume is 52 μm² per μm³ and ε is −1.5 + 7.4i for the polarisation that absorbs most. The sphere's plasmon needs ε₁ near −3.5 and a small ε₂.", "From 3.03 eV to 3.26 eV, ε₁ is negative for one polarisation and positive for another, and that is the widest of several such stretches. But to count as hyperbolic it has to be larger in size than ε₂ in both, and no such range is 0.05 eV wide. Within that stretch it comes nearest at 3.06 eV, where ε is −0.67 + 15i across c and 0.67 + 14i along c."]}, "run_times": {"this_property": ["r²SCAN single point with independent-particle optics (10 atoms, 648 k-points, 324-point k-mesh for the optics, 119 bands, k·p interpolation between the k-points, spin-polarised): 1.9 min on 4 vCPUs (AMD EPYC)."]}}